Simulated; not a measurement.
{"formula": "Rb2CaThS4", "space_group": "P2/m", "property": "Bader charges", "method": {"name": "r²SCAN+rVV10, with Bader's analysis of the density", "program": "our DFT code", "known_error": "In our tests on over 100 crystals, our DFT code's and VASP's mean charges of an element differed by 0.01 e in the median, and by about 0.3 e at most, in perchlorates, where our DFT code's match a calculation with all the electrons."}, "notes": ["A Bader charge is not an oxidation state: in a salt it's usually smaller, and in an alloy it also counts how the atoms share the space.", "Our own script averages the atoms' charges, and gives any maximum of the density on a bond between two like atoms of a non-metal or metalloid to those atoms.", "The values leave out spin–orbit coupling.", "The remaining notes are on the crystal's structure and ground state.", "The gap in r²SCAN+rVV10 is typically 20 to 30% too narrow, by our tests."], "structure": {"cell": {"a": 7.175, "b": 4.212, "c": 7.979, "beta": 107.66}, "sites": [["Rb", "1a", 0, 0, 0], ["Rb", "1e", 0.5, 0.5, 0], ["Ca", "1f", 0, 0.5, 0.5], ["Th", "1g", 0.5, 0, 0.5], ["S", "2m", 0.2423, 0, 0.6959], ["S", "2n", 0.2742, 0.5, 0.3016]], "relaxed_in": "r²SCAN+rVV10", "starting_structure": "a calculated one from the Alexandria database"}, "values": {"mean_charges_e": {"Rb": 0.8, "Ca": 1.53, "Th": 2.37, "S": -1.37}, "mean_basin_volumes_Å3": {"Rb": 27.9, "Ca": 13.7, "Th": 21.1, "S": 34.8}}, "ground_state": {"method": "r²SCAN+rVV10", "program": "our DFT code", "energy_above_hull_meV_per_atom": 6, "magnetic_order": "none"}, "run_times": {"this_property": ["Our DFT code, r²SCAN+rVV10 single point with Bader charges (8 atoms, 168 k-points): 23 s on 4 vCPUs (Intel Xeon)."]}}